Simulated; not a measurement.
{"formula": "YIn2", "space_group": "P6/mmm", "property": "orbital make-up of the electronic states", "method": {"name": "r²SCAN, with Löwdin's projections of the states", "program": "our DFT code", "known_error": "In our tests on 61 crystals, our DFT code and VASP agreed within 0.05 eV on a centre and 1 point on a share nine times in ten, but another choice of orbitals often changes a share by 10 to 60% of itself, and typically moves a centre by 0.1 eV, or by 0.3 for an early metal's d and 0.7 for a metal's p."}, "notes": ["Our DFT code projects the states on free atoms' orbitals, made orthogonal by Löwdin's method, and our own script averages over energy, so counts and shares are approximate.", "A shell's centre is the mean energy of the middle 80% of its filled states, over all its element's atoms, and its marks are the means around their 10% and 90% points. Its count includes its share of the bonds, so a formally empty shell has one too.", "Energies are from the Fermi level, and states are counted down to −17 eV. A shell may have gaps between its marks, so its centre is a mean and needn't be a level. Weight in a distant band can pull a mark far out, and the centre too.", "Densities of states are of both spins, and are converged to about 5%, except beside narrow peaks and in dips. Those at the Fermi level are averaged over about 0.1 eV, so beside a steep edge they take in its tail.", "The rest of the states lies in shells that aren't named, such as most elements' outer s, or in no orbital, as between the atoms. Most metals' empty p shells aren't projected on, so their neighbours' counts and shares take in part of that weight.", "The d shell of Y is wide enough to take in part of the neighbours' states, so its weight in the filled states and at the Fermi level can be too high.", "These states are calculated without spin–orbit coupling, which would split In 5p."], "caution": "The crystal's structure or ground state is in some doubt; see the notes after the results.", "structure": {"cell": {"a": 4.934, "c": 3.582}, "sites": [["Y", "1a", 0, 0, 0], ["In", "2d", "1/3", "2/3", 0.5]], "relaxed_in": "r²SCAN", "starting_structure": "a calculated one from the Alexandria database"}, "values": {"filled_shells": {"Y 4d": {"electrons_per_atom": 2.2, "centre_eV": -1.99, "lower_mark_eV": -6.2, "upper_mark_eV": -0.3}, "In 5s": {"electrons_per_atom": 1.0, "centre_eV": -6.38, "lower_mark_eV": -8.6, "upper_mark_eV": -2.7}, "In 5p": {"electrons_per_atom": 2.2, "centre_eV": -3.07, "lower_mark_eV": -7.0, "upper_mark_eV": -0.8}}, "states_at_the_fermi_level_per_eV_per_atom": 0.45, "mean_states_per_eV_per_atom_in_ranges_from_the_fermi_level": {"−1.5 to 0 eV": 0.49, "−0.3 to 0 eV": 0.44, "0 to 0.3 eV": 0.37, "0 to 1.5 eV": 0.5}, "shares_at_the_fermi_level_percent": {"Y 4d": 53, "In 5p": 33, "In 5s": 11, "the rest": 4}, "states_at_the_fermi_level_per_eV_per_atom_of_its_element": {"Y 4d": 0.71, "In 5s": 0.071, "In 5p": 0.22}}, "ground_state": {"method": "r²SCAN", "program": "our DFT code", "energy_above_hull_meV_per_atom": 48, "magnetic_order": "none"}, "notes_on_the_results": {"notes": ["Within 1.5 eV of the Fermi level the density of states, per eV and atom and averaged over about 0.1 eV, is highest (1.14) at the upper end of that range. Within 1.5 eV of the Fermi level it is lowest (0.26) at +0.40 eV.", "The remaining notes are on the crystal's structure and ground state.", "Another structure of this formula, one built by analogy with a form of LuIn₂, in space group Cmmm, lies 30 meV per atom below the crystal."]}, "run_times": {"this_property": ["Our DFT code, r²SCAN single point with density of states (3 atoms, 640 k-points, 4,050-point k-mesh for the density of states): 10 s on 4 vCPUs (Intel Xeon)."]}}